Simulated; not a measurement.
{"formula": "Ba3Lu4O9", "space_group": "R32", "property": "point defect", "of": {"defect": "Lu on Ba's site", "site_is_one_of": [["Ba", "3a", 0, 0, 0], ["Ba", "6c", 0, 0, 0.4183]]}, "method": {"name": "DD-RSH-CAM supercell at one k-point, with the atoms held where r²SCAN left them after a search in PBEsol, and corrected for its size", "program": "VASP 6.6.1, with our DFT code for the band gap and the permittivities, and pydefect 0.10.1 for the correction", "known_error": "This sort of defect wasn't checked systematically, but donors' levels deeper than 0.1 eV were 0.4 eV from measured ones on average, and anion vacancies' 0.2 eV."}, "notes": ["Charges from +1 to −1 were calculated, in a supercell of 64 atoms whose images lie 10.8 Å apart. There, at one mean-value k-point, away from Γ, VASP relaxed nine defect structures with PBEsol, and then, with r²SCAN, the best at each charge that the defect held. A relaxation stops, often at its first step in the second functional, once it is predicted to gain under 4 meV more in the first or 8 meV in the second, and that gain is counted. One that runs out of steps may have up to 50 meV left. The size correction (after Kumagai and Oba) uses a static permittivity of 21 to 58 by axis.", "In our tests on nine oxides of Zn, Cd or main-group metals, DD-RSH-CAM's gap was always wider than the measured one, by 0.7 eV on average. So this gap may be too wide, and levels may lie nearer one edge or both than is given.", "The remaining notes are on the crystal's structure and ground state.", "The gap in r²SCAN is typically 20 to 30% too narrow, by our tests."], "caution": "Some of these results are doubtful; see the notes after them.", "structure": {"cell": {"a": 5.999, "c": 24.889}, "sites": [["Ba", "3a", 0, 0, 0], ["Ba", "6c", 0, 0, 0.4183], ["Lu", "6c", 0, 0, 0.157], ["Lu", "6c", 0, 0, 0.2819], ["O", "9d", 0.5498, 0, 0], ["O", "18f", 0.0121, 0.4611, 0.4436]], "relaxed_in": "r²SCAN", "starting_structure": "a calculated one from the Open Quantum Materials Database"}, "values": {"host_band_gap_eV": 5.98, "stable_charges": [1, 0], "transition_levels": [{"charges": "+1/0", "above_valence_band_eV": 5.04, "below_conduction_band_eV": 0.95}]}, "ground_state": {"method": "r²SCAN", "program": "our DFT code", "energy_above_hull_meV_per_atom": 8, "magnetic_order": "none"}, "notes_on_the_results": {"notes": ["The perfect crystal gains by a distortion that a defect or a carrier set off in another calculation, so it is probably unstable at 0 K, and these numbers are for the undistorted form.", "From another starting structure this defect rearranged the whole cell, so a lower form exists, its energies are upper limits, and its levels may be wrong.", "VASP then ran DD-RSH-CAM on two of the defect's structures and on the perfect cell, with the atoms held. Those are the states that were stable in r²SCAN or might become so, and the hybrid hasn't tested any other charge. The valence-band top is the perfect cell's highest level, moved by r²SCAN's step from its k-point to the true top, and the gap of 6.0 eV is DD-RSH-CAM's by our DFT code. DD-RSH-CAM's share of exact exchange falls from 100% at short range to 25% at long range, which is the inverse of the crystal's electronic permittivity, and is half way between at 0.3 Å.", "As the Fermi level rises through the gap, the defect's charge goes from +1 to 0. (+1/0) lies 5.04 eV above the valence-band top and 0.95 eV below the conduction-band bottom. No negative state was found to be stable in the gap.", "Counting from the valence-band top, the study from r²SCAN's energies, in HSE06's gap of 4.7 eV, has (+1/0) at 4.08 eV. That puts (+1/0) 0.62 eV below HSE06's conduction-band bottom.", "At a charge of +1, it has 6 O at 2.31 to 2.39 Å, where Ba had 9 O at 2.70 to 3.29 Å (of which 3 O are now 4.20 Å away), and lies 0.9 Å off the site. At a charge of 0, with one unpaired electron and 57% of the atoms' spin on two Ba, it has 6 O at 2.30 to 2.38 Å, where Ba had 9 O at 2.70 to 3.29 Å (of which 3 O are now 4.19 Å away), and lies 0.9 Å off the site.", "It didn't settle on every site, so a lower one may have been missed. At a charge of −1 the extra electrons spread widely from each of the search's usual starting structures that settled in PBEsol, whose conduction band lies too low. So four distorted starting structures were relaxed again at a k-point where that band lies 0.05 eV higher. None gave a settled structure with those electrons localised in the gap. A DX centre isn't ruled out.", "Places off the site weren't searched at a charge of +1, and so small an ion may lie lower at one. Only the nearest neighbours are listed, so longer bonds may be left out.", "The remaining notes are on the crystal's structure and ground state.", "The crystal lies 8 meV per atom above another structure of this formula, one from the Materials Project in space group R3."]}, "run_times": {"this_property": ["Our DFT code, r²SCAN DFPT permittivity and Born charges with their ground state (16 atoms, 49 k-points, further k-points of its own for the field's response): 19 s on 16 vCPUs (AMD EPYC).", "Our DFT code, RPA@r²SCAN dielectric matrix at one q-point with its ground state (16 atoms, 4 k-points, 1,079 empty bands, 150 eV screening cutoff): 21 s on 16 vCPUs (AMD EPYC).", "Our DFT code, DD-RSH-CAM single point (16 atoms, 25 k-points): 43 s on 16 vCPUs (AMD EPYC).", "Our DFT code, DD-RSH-CAM's screened stand-in single point with band energies (16 atoms, 25 k-points, bands at 4 k-points): 1.8 min on 16 vCPUs (AMD EPYC).", "Our DFT code, r²SCAN single point (16 atoms, 49 k-points): 8 s on 4 vCPUs (AMD EPYC).", "Our DFT code, HSE06 single point with band energies (16 atoms, 25 k-points, bands at 4 k-points): 2.3 min on 16 vCPUs (Intel Xeon).", "Our DFT code, r²SCAN single point with band energies (16 atoms, 108 k-points, bands at 4 k-points): 12 s on 4 vCPUs (AMD EPYC).", "Our DFT code, r²SCAN DFPT Γ-point phonons, permittivity and Born charges with their ground state (16 atoms, 49 k-points, further k-points of its own for the field's response): 56 s on 16 vCPUs (AMD EPYC).", "pydefect, finite-size charge corrections, 10 runs: 2 to 3 s each on 4 vCPUs, summing to 26 s.", "Its runs, timed or not, include those on the perfect crystal, and the semilocal search for the defect's structures."]}}